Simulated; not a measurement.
{"film": "amorphous SiOₓ with x = 1.5", "guest": "Mn", "charge": "0", "method": "Plane-wave PAW DFT in our DFT code, at Γ, in fixed periodic cells with one added atom of the guest. Many starts were proposed by a learned potential, and r²SCAN found every structure here, with a cutoff of 330 eV, coarse grids and a held total spin. Energies are single points at those structures, with a free spin and the program's search for lower electronic states, in r²SCAN, r²SCAN+rVV10 and PBEsol at 570 eV, and in HSE06 and DD-PBE0 at 510 eV. (The cutoffs are smooth, and the program's warnings quote their upper ends, 10% higher.) Another method may prefer another site, spin or path than r²SCAN's. DD-PBE0 is PBE0 with 1/ε∞ of exact exchange, here 0.39. A full shell with a wide gap was tested for a magnetic state only in r²SCAN. There is no spin–orbit coupling, and no thermal or zero-point term. A cell's highest filled and lowest empty Kohn–Sham levels are given where they lie at the guest, shifted for its images, which can put them outside the gap.", "cells": "The film is modelled by 5 periodic cells, with no surface, which were chosen from 12 for a low energy and a wide gap. Each was built from chosen groups, with no dangling bond, by Wooten, Winer and Weaire's bond switching on our own rough springs, at a chosen 2.2 g/cm³, so its chemistry is assumed, and a deposited film has more defects. The learned potential PET-MAD-S 1.6 then relaxed each, with or without a brief anneal, and kept whichever of 60 or more local disturbances lowered it, and r²SCAN+rVV10 relaxed it to zero stress. This record uses 2 of them.", "check_against_measurements": "This film and charge haven't been checked. In the method's main check, which it missed, singly charged ions' barriers in SiO₂ and As₂Se₃ were about a quarter too low. Six looser comparisons were from 56% too low to 31% too high, and four disputed or doubtful measurements were missed by factors of 2 to 9.", "known_errors": "Cells' barriers scatter by a median 21% of their mean. A missed chain leaves a barrier too high, and a missed site too low. Searched twice as hard from another seed, 11 barriers under 2.8 eV moved by a mean of 7% (37% at worst). Higher ones are usually too high: 11 moved by a mean of 12% (39% at worst), mostly downwards. The RPA, at r²SCAN's structures, differed from 113 full shells' barriers by a mean of 4%, and VASP's r²SCAN from 14 barriers by 1%. In cells four times as large, 9 barriers at charge +1 moved by a mean of 1.4%, and 3 other saddles weren't found again. Real films have rarer and deeper traps, and other defects, than a few small cells do.", "film_alone": {"atoms_in_a_cell": {"Si": 44, "O": 66}, "density_g_per_cm3": 2.22, "r²SCAN_permittivity_at_Γ_as_a_median_of_three_cells": {"static": 4.45, "optical": 2.58}, "gap_at_Γ_eV": {"r²SCAN": 3.25, "r²SCAN+rVV10": 3.2, "PBEsol": 2.83, "HSE06": 4.02, "DD-PBE0": 5.84}}, "definitions": "A cell's barrier is the highest top on the lowest chain of hops found that takes the guest from its lowest site to a site at least 10 Å away, and counts from the lowest site. The search, in r²SCAN, pulled the guest from the low sites in many directions, ran elastic bands between some of them, converged the saddles that mattered, and relaxed to both sides of each. The other methods were run only at the first site and r²SCAN's one or two highest tops, so they can miss their own highest. It's that atom's own barrier, with no field and no other defect. The charge is the whole cell's, and the barrier has no correction for its images. The film's strain energy is that of its atoms as they stand, with the guest taken away, over the untouched film. Its lasting change compares the last site with the first, each emptied and relaxed. Two of the film's atoms count as bonded up to 0.33 Å over their covalent radii's sum, unless both are Si, Ge, B or P and they share two or more N, O or C neighbours. A bond is listed as broken or made only if their distance also changes by over 0.5 Å, and a metal's contacts with metals, Si or Ge aren't listed.", "this_charge's_mean_energy_over_the_stablest_at_mid-gap_eV": {"r²SCAN": 0.0, "HSE06": 0.0}, "methods_spread_percent_of_r²SCAN's": 28, "methods_agree_on_the_cells'_order": true, "rates": {"about": "log₁₀ of the rate a second of such a move, from each method's mean barrier, with an assumed prefactor of 10¹³ a second, no field, and the film and the charge unchanged. An error of 0.2 eV is 1.5 powers of ten at 400 °C.", "100 °C": {"r²SCAN": -1.6, "r²SCAN+rVV10": -1.3, "PBEsol": -5.4, "HSE06": -1.5, "DD-PBE0": -2.3, "r²SCAN's_slowest_and_fastest_cells": [-4.0, 0.7]}, "400 °C": {"r²SCAN": 4.9, "r²SCAN+rVV10": 5.1, "PBEsol": 2.8, "HSE06": 5.0, "DD-PBE0": 4.5, "r²SCAN's_slowest_and_fastest_cells": [3.6, 6.2]}}, "by_cell": {"cell 2": {"search": "5 paths that a learned potential proposed, 144 pulls (3 of them drawing together atoms of the film that had lost a bond) and 25 bands met 68 sites and 10 converged saddles, in 7,445 force calls, of which the last 3,620 gained little or nothing.", "r²SCAN": {"lowest_site": {"film's_bonds_changed": {"broken": {"Si–O": 1}}, "neighbours_Å": "O 1.85, O 2.20, Si 2.49", "cell's_moment_μB": 5.0, "guest's_Hirshfeld_moment_μB": 4.51, "highest_filled_level": {"over_the_film's_valence_edge_eV": 0.33, "share_on_the_guest": 0.34}, "lowest_empty_level": {"over_the_film's_valence_edge_eV": 2.49, "share_on_the_guest": 0.64}, "film's_strain_energy_eV": 5.18}, "highest_top": {"distance_from_the_lowest_site_Å": 1.9, "film's_bonds_changed_since_then": {"made": {"Si–O": 1}}, "neighbours_Å": "O 2.25, Si 2.85", "cell's_moment_μB": 5.0, "guest's_Hirshfeld_moment_μB": 4.86, "highest_filled_level": {"over_the_film's_valence_edge_eV": 1.48, "share_on_the_guest": 0.35}, "film's_strain_energy_eV": 0.79}, "hops": [{"top_eV": 1.26, "neighbours_at_the_top_Å": "O 2.25, Si 2.85", "next_site_eV": 0.95, "neighbours_there_Å": "O 2.26, Si 2.81", "guest_moves_Å": 5.8, "film's_largest_move_Å": 1.5, "lesser_sites_passed": 2}, {"top_eV": 1.2, "neighbours_at_the_top_Å": "O 2.40", "next_site_eV": 0.58, "neighbours_there_Å": "O 2.15", "guest_moves_Å": 4.2, "film's_largest_move_Å": 0.3}, {"top_eV": 0.78, "neighbours_at_the_top_Å": "O 2.00, Si 2.50, O 2.51", "next_site_eV": 0.15, "neighbours_there_Å": "O 1.86, O 2.24, Si 2.46", "guest_moves_Å": 2.6, "film's_largest_move_Å": 1.2, "lesser_sites_passed": 1}], "film's_bonds_changed_at_the_end": {"broken": {"Si–O": 1}, "made": {"Si–O": 1}}, "lasting_change_in_the_film_eV": 0.0}}}, "run_times": ["further relaxations at one charge, in r²SCAN at the searches' cutoff, in our DFT code, 2 runs (111 atoms): 143 to 188 s each on one H100.", "a stretch of the search for hops, in r²SCAN at the searches' cutoff, in our DFT code, 3 runs (111 atoms): 688 to 2,967 s each on one H100.", "single points in r²SCAN, with the search for lower states, in our DFT code, 6 runs (110 to 111 atoms): 208 to 788 s each on 8 vCPUs (AMD EPYC 9755).", "single points in r²SCAN, then r²SCAN+rVV10, then PBEsol, with the search for lower states, in our DFT code, 6 runs (111 atoms): 235 to 387 s each on 8 vCPUs (AMD EPYC 9755).", "single points in HSE06, then DD-PBE0, with the search for lower states, in our DFT code, 6 runs (111 atoms): 29 to 42 s each on one H100.", "relaxations of the film with the guest taken out, in r²SCAN at the searches' cutoff, in our DFT code, 2 runs (110 atoms): 221 to 278 s each on 4 vCPUs (AMD EPYC 9755).", "searches for saddles and their ends with a learned potential, and not DFT, 2 runs (111 atoms): 435 to 484 s each on one shared H100.", "saddles from proposed paths, in r²SCAN at the searches' cutoff, in our DFT code (111 atoms): 149 s on one H100."]}